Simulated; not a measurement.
{"formula": "NaNbSe2", "space_group": "P6_3/mmc", "property": "lattice thermal conductivity", "of": {"temperature_K": 600}, "method": {"name": "the phonons' Boltzmann equation with three-phonon, four-phonon and isotope scattering, and wave-like tunnelling between branches, on forces from r²SCAN", "program": "The DFT code, phono3py 4.13 and FourPhonon 1.3, with our own scripts for the force constants", "known_error": "In our test of r²SCAN near 300 K on 44 crystals that are bonded in three dimensions, it lay typically 13% above single crystals' measured values and 50% above polycrystals', and one in ten was off by a factor of 2."}, "notes": ["The crystal is taken as perfectly ordered, and any mixing of its elements on one kind of site, as in a solid solution, would usually lower the conductivity, and greatly if their masses differ widely.", "The conductivity is a mean over directions, for the perfect lattice as it is at 0 K, whether or not that survives to this temperature.", "The force constants were fitted to the forces in 78 randomly displaced supercells, with Born charges found by perturbation theory with r²SCAN.", "The strongest bonds set the cubic forces' share, which says little of a loosely held atom.", "The carriers' medians are weighted by the heat that each mode carries, and that of the free path needn't be the product of the other two. These medians follow whichever modes still carry the heat, so more scattering can raise them.", "The carriers' speed along a direction is only its part that way, and the figures that name no direction are of the mean.", "Branches are counted from the lowest at each wavevector.", "The phonons' mesh has 1,445 wavevectors, and a listed mode's share of the heat is that of all its equivalent wavevectors together. The modes nearest Γ also stand for the longer waves that the mesh misses, so their shares, and those of the lowest frequencies, depend on the mesh.", "Tunnelling between branches is in the conductivity, and is left out of the shares of the heat and of the medians.", "Wavevectors q are in the reciprocal axes of the conventional cell."], "structure": {"cell": {"a": 3.565, "c": 14.838}, "sites": [["Na", "2a", 0, 0, 0], ["Nb", "2b", 0, 0, 0.25], ["Se", "4f", "1/3", "2/3", 0.1395]], "relaxed_in": "r²SCAN", "starting_structure": "a calculated one from the Materials Project"}, "values": {"conductivity_W_per_m_K": 4.5, "conductivity_by_axis_W_per_m_K": {"a": 5.8, "b": 5.8, "c": 1.9}, "isotopically_pure_conductivity_W_per_m_K": 4.5, "conductivity_in_100_nm_grains_W_per_m_K": 3.4, "conductivity_by_axis_within_one_100_nm_grain_W_per_m_K": {"a": 4.3, "b": 4.3, "c": 1.7}, "frequency_below_which_heat_is_carried_in_100_nm_grains_cm-1": {"50%": 99, "90%": 171}, "percent_of_heat_by_the_lowest_three_branches_in_100_nm_grains": 47, "lattice_thermal_diffusivity_mm2_per_s": 2.2, "isochoric_heat_capacity_MJ_per_m3_K": 1.99, "heat_carriers": {"median_free_path_nm": 12, "median_speed_km_per_s": 2.4, "median_lifetime_ps": 6.0, "percent_of_heat_capacity_that_carries_half_the_heat": 3.9}, "heat_carriers_along_the_best_direction": {"median_speed_km_per_s": 2.0, "median_lifetime_ps": 6.2, "percent_of_heat_capacity_that_carries_half_the_heat": 2.1}, "heat_carriers_along_the_worst_direction": {"median_speed_km_per_s": 1.2, "median_lifetime_ps": 3.5, "percent_of_heat_capacity_that_carries_half_the_heat": 4.7}, "frequency_below_which_heat_is_carried_cm-1": {"50%": 88, "90%": 161}, "percent_of_heat_by_frequency_cm-1": {"0 to 20": 7, "20 to 40": 18, "40 to 60": 7, "60 to 80": 11, "80 to 100": 17, "100 to 120": 20, "120 to 140": 6, "140 to 160": 2, "160 to 180": 4, "180 to 200": 3, "over 200": 3}, "percent_of_heat_by_branch": {"1": 14, "2": 24, "3": 19, "4": 10, "5": 10, "6": 10, "7 to 24": 14}, "modes_that_carry_the_most_heat": [{"branch": 3, "at": "q = (1/17, 0, 0)", "equivalent_wavevectors": 6, "frequency_cm-1": 32, "speed_km_per_s": 4.9, "lifetime_ps": 69, "percent_of_heat": 8.1}, {"branch": 2, "at": "q = (1/17, 0, 0)", "equivalent_wavevectors": 6, "frequency_cm-1": 19, "speed_km_per_s": 2.9, "lifetime_ps": 150, "percent_of_heat": 6.3}, {"branch": 2, "at": "q = (1/17, 0, 1/5)", "equivalent_wavevectors": 12, "frequency_cm-1": 22, "speed_km_per_s": 2.8, "lifetime_ps": 23, "percent_of_heat": 1.4}, {"branch": 2, "at": "q = (1/17, 1/17, 0)", "equivalent_wavevectors": 6, "frequency_cm-1": 32, "speed_km_per_s": 2.9, "lifetime_ps": 43, "percent_of_heat": 1.3}, {"branch": 1, "at": "q = (1/17, 0, 1/5)", "equivalent_wavevectors": 12, "frequency_cm-1": 22, "speed_km_per_s": 2.8, "lifetime_ps": 18, "percent_of_heat": 1.1}, {"branch": 3, "at": "q = (1/17, 0, 1/5)", "equivalent_wavevectors": 12, "frequency_cm-1": 36, "speed_km_per_s": 4.5, "lifetime_ps": 6.7, "percent_of_heat": 1.1}, {"branch": 2, "at": "q = (2/17, 1/17, 1/5)", "equivalent_wavevectors": 24, "frequency_cm-1": 50, "speed_km_per_s": 2.8, "lifetime_ps": 12, "percent_of_heat": 1.0}, {"branch": 2, "at": "q = (2/17, 0, 0)", "equivalent_wavevectors": 6, "frequency_cm-1": 36, "speed_km_per_s": 2.7, "lifetime_ps": 43, "percent_of_heat": 1.0}], "heat_capacity_weighted_anharmonic_linewidth_percent_of_frequency": 2.1, "cubic_forces_at_classical_thermal_displacements_percent_of_harmonic": 22, "four_phonon_percent_of_heat_carrying_phonons_scattering": 13, "tunnelling_percent_of_conductivity": 4}, "ground_state": {"method": "r²SCAN", "program": "dft", "energy_above_hull_meV_per_atom": 0, "magnetic_order": "none"}, "notes_on_the_results": {"notes": ["The conductivity would be 20% higher without four-phonon scattering, and 3% lower in the relaxation-time approximation.", "Our own correction for the longest sound waves, which phono3py's mesh samples poorly, gives 9% of the conductivity.", "The grains' walls are taken to scatter every phonon. The conductivity in grains includes 0.18 W/(m K) of tunnelling, which was calculated again with the walls' scattering added to the modes' widths. The values by axis within one grain include tunnelling.", "Tunnelling isn't calculated again for the mean values without four-phonon scattering and with one isotope of each element, but is held at 0.18 W/(m K).", "By the fitted force constants, the lowest optical mode at Γ is 42 cm⁻¹, moving the atoms mostly perpendicular to c, with 61% of its kinetic energy on Se and 39% on Nb; and the lowest mode of the waves that double the cell, at A, is 28 cm⁻¹, moving the atoms mostly perpendicular to c, with 59% of its kinetic energy on Se and 36% on Nb. Under 40 cm⁻¹ the fit can be off by tens of cm⁻¹, and can hide a weak instability. A mode can be low because its atoms are heavy, so these shares needn't show which atom is held most loosely.", "A separate calculation of its harmonic spectrum, by frozen waves, found no imaginary mode at its own wavevectors.", "The remaining notes are on the crystal's structure and ground state.", "At its size, the gap in r²SCAN is typically 20 to 40% too narrow, by our tests, and can be under half the real one."]}, "run_times": {"this_property": ["Drawing of randomly displaced supercells: 1 s on 4 vCPUs (Intel Xeon).", "r²SCAN single point, 62 runs: from 8 s (32 atoms, 15 k-points) to 24 s (40 atoms, 24 k-points) on 16 vCPUs (AMD EPYC), summing to 15 min.", "r²SCAN single point, 20 runs: from 20 s (40 atoms, 5 k-points) to 30 s (24 atoms, 20 k-points) on 4 vCPUs (AMD EPYC), summing to 8.7 min.", "r²SCAN DFPT permittivity and Born charges with their ground state (8 atoms, 243 k-points, further k-points of its own for the field's response): 15 s on 16 vCPUs (AMD EPYC).", "phono3py and FourPhonon, phonon Boltzmann transport with three-phonon scattering and randomly sampled four-phonon processes, after a fit of force constants to given forces (8 atoms, 1,445 three-phonon q-points): 4.4 min on 16 vCPUs (AMD EPYC).", "Together these used 5.7 vCPU-hours."]}}